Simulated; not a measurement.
{"formula": "ThP", "space_group": "Fm-3m", "property": "Bader charges", "method": {"name": "r²SCAN, with Bader's analysis of the density", "program": "our DFT code", "known_error": "In our tests on over 100 crystals, our DFT code's and VASP's mean charges of an element differed by 0.01 e in the median, and by about 0.3 e at most, in perchlorates, where our DFT code's match a calculation with all the electrons."}, "notes": ["A Bader charge is not an oxidation state: in a salt it's usually smaller, and in an alloy it also counts how the atoms share the space.", "Our own script averages the atoms' charges, and gives any maximum of the density on a bond between two like atoms of a non-metal or metalloid to those atoms.", "Electrons between the atoms, as in an electride, count as an atom's unless the density has a maximum there.", "The values leave out spin–orbit coupling."], "values": {"mean_charges_e": {"Th": 1.9, "P": -1.9}, "mean_basin_volumes_Å3": {"Th": 22.8, "P": 27.8}}, "structure": {"cell": {"a": 5.869}, "sites": [["Th", "4a", 0, 0, 0], ["P", "4b", 0.5, 0.5, 0.5]], "relaxed_in": "r²SCAN", "starting_structure": "a measured one from the Crystallography Open Database"}, "ground_state": {"method": "r²SCAN", "program": "our DFT code", "energy_above_hull_meV_per_atom": 0, "magnetic_order": "none"}, "run_times": {"this_property": ["Our DFT code, r²SCAN single point with Bader charges (2 atoms, 16×16×16 k-mesh): 3 s on 4 vCPUs (AMD EPYC)."]}}